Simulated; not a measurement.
{"formula": "CaBi2Sb", "space_group": "P4/mmm", "property": "relaxed structure and formation energy", "method": {"name": "r²SCAN+rVV10", "program": "dft"}, "notes": ["A learned potential took the relaxation's first steps, and DFT finished it. No distortion of lower symmetry was looked for, except any that an order of spins or orbitals brings, so the crystal may be unstable against one.", "The values with spin–orbit coupling rest on a further run, with no atom moved. All the others leave it out.", "The hull is built from a list of measured and predicted phases of these elements, in the same method. Most of those were relaxed by a learned potential and then loosely by DFT, which in a few left the potential's cell as it was.", "Without spin–orbit coupling, which lowers free atoms of Tl, Pb, Bi and Po, the cohesive energy is too high.", "The states at the Fermi level are averaged over about 0.1 eV.", "The formation energy is relative to fcc Ca, rhombohedral Bi and rhombohedral Sb.", "Our list of phases has no other structure of this formula, so none was compared."], "structure": {"cell": {"a": 4.764, "c": 5.15}, "sites": [["Ca", "1a", 0, 0, 0], ["Bi", "2e", 0, 0.5, 0.5], ["Sb", "1c", 0.5, 0.5, 0]], "relaxed_in": "r²SCAN+rVV10", "before_relaxation": {"source": "a calculated one from the Alexandria database", "space_group": "P4/mmm", "cell": {"a": 4.848, "c": 5.129}, "sites": [["Ca", "1a", 0, 0, 0], ["Bi", "2e", 0, 0.5, 0.5], ["Sb", "1c", 0.5, 0.5, 0]]}}, "values": {"formation_energy_eV_per_atom": -0.42, "energy_above_hull_meV_per_atom": 126, "cohesive_energy_eV_per_atom": 2.95, "band_gap_eV": 0.0, "states_at_fermi_level_per_eV_per_atom": 0.41, "unenhanced_sommerfeld_coefficient_mJ_per_K2_per_mol_of_atoms": 0.98, "density_g_per_cm3": 8.24, "volume_Å3_per_atom": 29.22, "magnetic_order": "none", "formation_energy_with_spin_orbit_eV_per_atom": -0.411, "band_gap_with_spin_orbit_eV": 0.0, "states_at_fermi_level_with_spin_orbit_per_eV_per_atom": 0.46, "dimensions_of_bonding": 3, "is_polar": false, "nearest_neighbours_Å": {"Bi–Bi": 3.37, "Ca–Sb": 3.37}, "neighbours": {"Ca": "4 Sb at 3.37 Å and 8 Bi at 3.51 Å [cuboctahedron]", "Bi": "4 Bi at 3.37 Å, 4 Ca at 3.51 Å and 4 Sb at 3.51 Å", "Sb": "4 Ca at 3.37 Å and 8 Bi at 3.51 Å [cuboctahedron]"}, "lowest_mixture_of_other_formulas": [{"formula": "CaSb", "space_group": "P-62m", "share_of_atoms": 0.5, "formation_energy_eV_per_atom": -1.09, "structure_is_by_analogy": true}, {"formula": "Bi", "share_of_atoms": 0.5}], "energy_above_that_mixture_meV_per_atom": 126}, "notes_on_the_results": {"notes": ["No lower state came from starting with parallel or opposed spins."], "on_the_method": {"known_error": "On compounds with a large volume per atom in our tests, it missed measured formation enthalpies by 0.06 eV per atom and volumes by 1.7% on average. Its competing phases and elements may have used any of our builds. Put on one zero, their energies agreed within 0.13 meV per atom in nine of ten, but about one magnetic run in fifty ended in another state."}}, "run_times": {"relaxation_and_ground_state": ["The learned potential PET-MAD, first guess at the structure, which DFT may not use (4 atoms): 8 s on 4 vCPUs (AMD EPYC).", "r²SCAN+rVV10 single point, 9 runs: from 5 s (4 atoms, 288 k-points, light settings) to 19 s (8 atoms, 144 k-points, spin-polarised, light settings) on 4 vCPUs, summing to 91 s.", "r²SCAN+rVV10 relaxation (4 atoms, 320 k-points, 8 steps): 19 s on 4 vCPUs (AMD EPYC).", "r²SCAN+rVV10 relaxation (4 atoms, 1,764 k-points, 6 steps): 14 s on 16 vCPUs (AMD EPYC).", "r²SCAN+rVV10 single point with band energies (4 atoms, 360 k-points, bands at 193 k-points): 10 s on 4 vCPUs (AMD EPYC).", "r²SCAN+rVV10 single point with density of states (4 atoms, 1,296 k-points): 14 s on 4 vCPUs (AMD EPYC).", "r²SCAN+rVV10+SOC single point with density of states (4 atoms, 1,296 k-points): 15 s on 16 vCPUs (AMD EPYC).", "Together these used 17 vCPU-minutes."]}}